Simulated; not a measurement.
{"formula": "Nd2Pt2O7", "space_group": "Fd-3m", "property": "lattice thermal conductivity", "of": {"temperature_K": 300}, "method": {"name": "the phonons' Boltzmann equation with three-phonon, four-phonon and isotope scattering, and wave-like tunnelling between branches, on forces from r²SCAN", "program": "Our DFT code, phono3py 4.13 and FourPhonon 1.3, with our own scripts for the force constants", "known_error": "In our test of r²SCAN near 300 K on 44 crystals that are bonded in three dimensions, it lay typically 13% above single crystals' measured values and 50% above polycrystals', and one in ten was off by a factor of 2."}, "notes": ["The conductivity is a mean over directions, for the perfect lattice as it is at 0 K, whether or not that survives to this temperature.", "The force constants were fitted to the forces in 32 randomly displaced supercells, with Born charges found by perturbation theory in our DFT code with r²SCAN.", "The strongest bonds set the cubic forces' share, which says little of a loosely held atom.", "The carriers' medians are weighted by the heat that each mode carries, and that of the free path needn't be the product of the other two. These medians follow whichever modes still carry the heat, so more scattering can raise them.", "Branches are counted from the lowest at each wavevector.", "The phonons' mesh has 343 wavevectors, and a listed mode's share of the heat is that of all its equivalent wavevectors together. The modes nearest Γ also stand for the longer waves that the mesh misses, so their shares, and those of the lowest frequencies, depend on the mesh.", "Tunnelling between branches is in the conductivity, and is left out of the shares of the heat and of the medians.", "The crystal is taken as perfectly ordered, and any mixing of its elements on one kind of site, as in a solid solution, would usually lower the conductivity, and greatly if their masses differ widely.", "The 4f levels of Nd, which scatter phonons and hold heat in a real crystal, are left out.", "Wavevectors q are in the reciprocal axes of the conventional cell.", "Our tests of these vibrations against measurement had no crystal with a partly filled 4f shell in the core.", "The values leave out spin–orbit coupling.", "The remaining notes are on the crystal's structure and ground state.", "Nd is calculated as trivalent, with its 4f electrons held in the core, so their moment and levels are left out. Its PAW file is pslibrary's, regenerated with an added f projector that was set by agreement with VASP.", "In our tests on compounds of Rh, Ir, Pd, Pt or Au with oxygen or a halogen, the gap in r²SCAN was typically 30 to 50% narrower than HSE06's, which may itself be too wide.", "The ground state's values with spin–orbit coupling are our DFT code's without it, plus the changes that VASP finds in r²SCAN, since our DFT code can't add it with our PAW files that hold 4f electrons in the core."], "values": {"conductivity_W_per_m_K": 15, "isotopically_pure_conductivity_W_per_m_K": 15, "conductivity_in_100_nm_grains_W_per_m_K": 6.1, "frequency_below_which_heat_is_carried_in_100_nm_grains_cm-1": {"50%": 86, "90%": 243}, "percent_of_heat_by_the_lowest_three_branches_in_100_nm_grains": 44, "lattice_thermal_diffusivity_mm2_per_s": 6.0, "isochoric_heat_capacity_MJ_per_m3_K": 2.47, "heat_carriers": {"median_free_path_nm": 170, "median_speed_km_per_s": 2.9, "median_lifetime_ps": 59, "percent_of_heat_capacity_that_carries_half_the_heat": 0.54}, "frequency_below_which_heat_is_carried_cm-1": {"50%": 47, "90%": 153}, "percent_of_heat_by_frequency_cm-1": {"0 to 25": 15, "25 to 50": 35, "50 to 75": 21, "75 to 100": 8, "100 to 125": 8, "125 to 150": 3, "150 to 175": 1, "175 to 200": 3, "200 to 225": 1, "over 225": 5}, "percent_of_heat_by_branch": {"1": 28, "2": 21, "3": 23, "4": 0, "5": 1, "6": 5, "7 to 66": 22}, "modes_that_carry_the_most_heat": [{"branch": 3, "at": "q = (1/7, 1/7, 1/7)", "equivalent_wavevectors": 8, "frequency_cm-1": 47, "speed_km_per_s": 5.9, "lifetime_ps": 80, "percent_of_heat": 11.7}, {"branch": 3, "at": "q = (2/7, 0, 0)", "equivalent_wavevectors": 6, "frequency_cm-1": 51, "speed_km_per_s": 5.5, "lifetime_ps": 110, "percent_of_heat": 10.0}, {"branch": 2, "at": "q = (1/7, 1/7, 1/7)", "equivalent_wavevectors": 8, "frequency_cm-1": 23, "speed_km_per_s": 2.9, "lifetime_ps": 210, "percent_of_heat": 7.6}, {"branch": 1, "at": "q = (1/7, 1/7, 1/7)", "equivalent_wavevectors": 8, "frequency_cm-1": 23, "speed_km_per_s": 2.9, "lifetime_ps": 210, "percent_of_heat": 7.6}, {"branch": 1, "at": "q = (2/7, 2/7, 0)", "equivalent_wavevectors": 12, "frequency_cm-1": 35, "speed_km_per_s": 2.6, "lifetime_ps": 160, "percent_of_heat": 5.3}, {"branch": 1, "at": "q = (3/7, 1/7, 1/7)", "equivalent_wavevectors": 24, "frequency_cm-1": 45, "speed_km_per_s": 2.9, "lifetime_ps": 59, "percent_of_heat": 4.4}, {"branch": 6, "at": "q = (3/7, 1/7, 1/7)", "equivalent_wavevectors": 24, "frequency_cm-1": 86, "speed_km_per_s": 5.2, "lifetime_ps": 16, "percent_of_heat": 3.9}, {"branch": 2, "at": "q = (3/7, 1/7, 1/7)", "equivalent_wavevectors": 24, "frequency_cm-1": 47, "speed_km_per_s": 2.8, "lifetime_ps": 51, "percent_of_heat": 3.6}], "heat_capacity_weighted_anharmonic_linewidth_percent_of_frequency": 1.4, "cubic_forces_at_classical_thermal_displacements_percent_of_harmonic": 13, "four_phonon_percent_of_heat_carrying_phonons_scattering": 6, "tunnelling_percent_of_conductivity": 3}, "structure": {"origin_choice": 2, "cell": {"a": 10.428}, "sites": [["Nd", "16c", 0, 0, 0], ["Pt", "16d", 0.5, 0.5, 0.5], ["O", "8a", 0.125, 0.125, 0.125], ["O", "48f", 0.4161, 0.125, 0.125]], "relaxed_in": "r²SCAN", "starting_structure": "a measured one from the Crystallography Open Database"}, "ground_state": {"method": "r²SCAN", "program": "our DFT code", "energy_above_hull_meV_per_atom": 0, "magnetic_order_without_4f_moments": "none"}, "notes_on_the_results": {"notes": ["The conductivity would be 6% higher without four-phonon scattering, and unchanged in the relaxation-time approximation.", "Our own correction for the longest sound waves, which phono3py's mesh samples poorly, gives 19% of the conductivity.", "The grains' walls are taken to scatter every phonon. The conductivity in grains includes 0.39 W/(m K) of tunnelling, which was calculated again with the walls' scattering added to the modes' widths.", "By the fitted force constants, the lowest optical mode at Γ is 65 cm⁻¹, with 96% of its kinetic energy on Nd; and the lowest mode of the waves that double the cell, at L, is 65 cm⁻¹, moving the atoms mostly across the wavevector, with 76% of its kinetic energy on Nd and 15% on Pt. A mode can be low because its atoms are heavy, so these shares needn't show which atom is held most loosely.", "A separate calculation of its harmonic spectrum, by frozen waves, found no imaginary mode at its own wavevectors."]}, "run_times": {"this_property": ["Drawing of randomly displaced supercells: 1 s on 4 vCPUs (Intel Xeon).", "Our DFT code, r²SCAN single point, 9 runs: from 3 s (110 atoms, 2×2×2 k-mesh) to 5 s (110 atoms, 12 k-points) on one H100 GPU, summing to 34 s.", "Our DFT code, r²SCAN single point, 25 runs: from 11 s (66 atoms, 9 k-points) to 2.3 min (110 atoms, 2×2×2 k-mesh) on 16 vCPUs, summing to 18 min.", "Our DFT code, r²SCAN single point, 2 runs (9 k-points): 21 s (66 atoms) and 71 s (88 atoms) on 4 vCPUs.", "Our DFT code, r²SCAN DFPT permittivity and Born charges with their ground state (22 atoms, 4×4×4 k-mesh, 4×4×4 k-mesh for the field's response in a reduced basis): 2.7 min on 16 vCPUs (Intel Xeon).", "phono3py and FourPhonon, phonon Boltzmann transport with three-phonon scattering and randomly sampled four-phonon processes, after a fit of force constants to given forces (22 atoms, 343 three-phonon q-points): 70 s on 16 vCPUs (Intel Xeon).", "Together these used 5.9 vCPU-hours and 34 s of an H100."]}}